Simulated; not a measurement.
{"formula": "Ca2Pb", "space_group": "Pnma", "property": "spin–orbit splittings at the band edges", "method": {"name": "r²SCAN with spin–orbit coupling", "program": "dft", "known_error": "In our tests on 11 semiconductors with no atom heavier than tellurium, r²SCAN's split-off energies were typically 5% under the measured ones (in Carrier and Wei, arXiv:cond-mat/0403409), while its gaps are usually too narrow, and its spin splittings have had only one test against measurement (Sakano et al., arXiv:1205.3005)."}, "notes": ["The bands, and so the gap, were made self-consistent with spin–orbit coupling, with no atom moved.", "The crystal has an inversion, which with time reversal keeps every level twofold, so no band's spins are split.", "The remaining notes are on the crystal's structure and ground state.", "The ground state's two gaps alone don't show whether spin–orbit coupling has inverted the bands.", "Without spin–orbit coupling, the gap in r²SCAN of a compound of Pb, Bi or Po can be far wider than the real one, as it is in PbTe and Bi₂Te₃.", "With spin–orbit coupling a gap in r²SCAN is usually too narrow, unless the bands are inverted, so it needn't be nearer the real one than the gap without."], "caution": "Some of these results are doubtful; see the notes after them.", "structure": {"cell": {"a": 7.991, "b": 5.111, "c": 9.581}, "sites": [["Ca", "4c", 0.021, 0.25, 0.184], ["Ca", "4c", 0.1575, 0.25, 0.5717], ["Pb", "4c", 0.2507, 0.25, 0.8928]], "relaxed_in": "r²SCAN", "starting_structure": "a calculated one from the Materials Project"}, "values": {"r²SCAN_gap_without_the_coupling_eV": 0.31, "r²SCAN_gap_with_the_coupling_eV": 0.18, "valence_top_at": "Γ", "conduction_bottom_at": "Γ", "valence_spin_splitting_meV": 0, "valence_spin_splitting_coefficient_α_eV_Å": 0, "conduction_spin_splitting_meV": 0, "conduction_spin_splitting_coefficient_α_eV_Å": 0}, "measured": ["Measured: band gap 0.46 eV (PbCl2 type).", "Measured: band gap 0.46 eV (temperature dependence of resistivity)."], "ground_state": {"method": "r²SCAN", "program": "dft", "energy_above_hull_meV_per_atom": 0, "magnetic_order": "none"}, "notes_on_the_results": {"notes": ["In so narrow a gap the coupling may have inverted the bands, which this calculation doesn't check.", "Without the coupling, neither edge is a threefold level that lies clear of the other bands, so no split-off energy is given."]}, "run_times": {"this_property": ["r²SCAN+SOC single point with band energies (12 atoms, 54 k-points, with a search for the band edges over many further k-points): 25 s on 16 vCPUs (AMD EPYC)."]}}